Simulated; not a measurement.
{"formula": "C32H24N2O2", "space_group": "P-1", "property": "orbital make-up of the electronic states", "method": {"name": "r²SCAN+rVV10, with Löwdin's projections of the states", "program": "our DFT code", "known_error": "In our tests on 61 crystals, our DFT code and VASP agreed within 0.05 eV on a centre and 1 point on a share nine times in ten, but another choice of orbitals often changes a share by 10 to 60% of itself, and typically moves a centre by 0.1 eV, or by 0.3 for an early metal's d and 0.7 for a metal's p."}, "notes": ["Our DFT code projects the states on free atoms' orbitals, made orthogonal by Löwdin's method, and our own script averages over energy, so counts and shares are approximate.", "A shell's centre is the mean energy of the middle 80% of its filled states, over all its element's atoms, and its marks are the means around their 10% and 90% points. Its count includes its share of the bonds, so a formally empty shell has one too.", "Energies are from the valence-band top, and states are counted down to −12 eV. A shell may have gaps between its marks, so its centre is a mean and needn't be a level. Weight in a distant band can pull a mark far out, and the centre too.", "The shares of the highest filled and the lowest empty state are means over any states that are degenerate with them. Those within 0.3 eV can differ, since a flatter band nearby can outweigh that state.", "The rest of the states lies in shells that aren't named, such as most elements' outer s, or in no orbital, as between the atoms."], "caution": "Some of these results are doubtful; see the notes after them.", "values": {"filled_shells": {"C 2p": {"electrons_per_atom": 2.8, "centre_eV": -5.5, "lower_mark_eV": -10.0, "upper_mark_eV": -1.8}, "H 1s": {"electrons_per_atom": 0.7, "centre_eV": -6.39, "lower_mark_eV": -10.3, "upper_mark_eV": -3.8}, "O 2p": {"electrons_per_atom": 4.6, "centre_eV": -4.12, "lower_mark_eV": -7.5, "upper_mark_eV": -1.5}, "N 2p": {"electrons_per_atom": 3.1, "centre_eV": -5.8, "lower_mark_eV": -10.4, "upper_mark_eV": -1.5}}, "shares_within_0.3_eV_of_the_valence_band_top_percent": {"C 2p": 74, "O 2p": 19, "N 2p": 5, "the rest": 1}, "shares_within_0.3_eV_of_the_conduction_band_bottom_percent": {"C 2p": 82, "O 2p": 13, "N 2p": 3, "the rest": 2}, "shares_of_the_highest_filled_state_percent": {"C 2p": 75, "O 2p": 19, "N 2p": 4, "the rest": 1}, "shares_of_the_lowest_empty_state_percent": {"C 2p": 83, "O 2p": 12, "N 2p": 2, "the rest": 3}}, "structure": {"cell": {"a": 5.776, "b": 7.855, "c": 12.697, "alpha": 73.54, "beta": 81.48, "gamma": 86.15}, "sites": [["C", "2i", 0.0073, 0.2431, 0.1166], ["C", "2i", 0.0567, 0.5878, 0.7495], ["C", "2i", 0.121, 0.3135, 0.3045], ["C", "2i", 0.1144, 0.6192, 0.8459], ["C", "2i", 0.1849, 0.1457, 0.1708], ["C", "2i", 0.2441, 0.1811, 0.2648], ["C", "2i", 0.2583, 0.1641, 0.6737], ["C", "2i", 0.2972, 0.2311, 0.851], ["C", "2i", 0.2963, 0.5198, 0.9067], ["C", "2i", 0.3076, 0.6987, 0.4257], ["C", "2i", 0.341, 0.1614, 0.5657], ["C", "2i", 0.3927, 0.2343, 0.7333], ["C", "2i", 0.3888, 0.6986, 0.3168], ["C", "2i", 0.4122, 0.5655, 0.9829], ["C", "2i", 0.4207, 0.6994, 0.0394], ["C", "2i", 0.4421, 0.7685, 0.4848], ["H", "2i", 0.0408, 0.7881, 0.9549], ["H", "2i", 0.0879, 0.1113, 0.7121], ["H", "2i", 0.1639, 0.3411, 0.3782], ["H", "2i", 0.1069, 0.2489, 0.8597], ["H", "2i", 0.1537, 0.49, 0.7142], ["H", "2i", 0.1378, 0.6446, 0.4641], ["H", "2i", 0.2352, 0.1042, 0.5213], ["H", "2i", 0.2755, 0.0407, 0.1396], ["H", "2i", 0.283, 0.645, 0.2707], ["H", "2i", 0.3344, 0.1002, 0.9062], ["H", "2i", 0.3839, 0.1048, 0.3068], ["H", "2i", 0.3783, 0.7683, 0.5696], ["O", "2i", 0.307, 0.8369, 0.0405], ["N", "2i", 0.3949, 0.3593, 0.8946]], "relaxed_in": "r²SCAN+rVV10", "starting_structure": "a measured one from the Crystallography Open Database"}, "ground_state": {"method": "r²SCAN+rVV10", "program": "our DFT code", "energy_above_hull_meV_per_atom": 186, "magnetic_order": "none"}, "notes_on_the_results": {"notes": ["What a shell has below the lowest energy that is counted, as in the 2s bands of N, O and F, is left out, so its count can be short. That limit may run through a band here, so the marks and centres of C 2p, H 1s and N 2p may depend on it.", "The remaining notes are on the crystal's structure and ground state.", "In our tests on crystals of molecules, so narrow a gap in r²SCAN+rVV10 was typically 25 to 40% narrower than HSE06's, which may itself be too narrow."]}, "run_times": {"this_property": ["Our DFT code, r²SCAN+rVV10 single point with density of states (60 atoms, 60 k-points, 400-point k-mesh for the density of states): 3.3 min on 16 vCPUs (Intel Xeon)."]}}